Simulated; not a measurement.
{"formula": "Li3Pr2(BO3)3", "space_group": "P2_1/c", "property": "orbital make-up of the electronic states", "method": {"name": "r²SCAN, with Löwdin's projections of the states", "program": "our DFT code", "known_error": "In our tests on 61 crystals, our DFT code and VASP agreed within 0.05 eV on a centre and 1 point on a share nine times in ten, but another choice of orbitals often changes a share by 10 to 60% of itself, and typically moves a centre by 0.1 eV, or by 0.3 for an early metal's d and 0.7 for a metal's p."}, "notes": ["Our DFT code projects the states on free atoms' orbitals, made orthogonal by Löwdin's method, and our own script averages over energy, so counts and shares are approximate.", "A shell's centre is the mean energy of the middle 80% of its filled states, over all its element's atoms, and its marks are the means around their 10% and 90% points. Its count includes its share of the bonds, so a formally empty shell has one too.", "What a shell has below the lowest energy that is counted, as in the 2s bands of N, O and F, is left out, so its count can be short.", "Energies are from the valence-band top, and states are counted down to −12 eV. A shell may have gaps between its marks, so its centre is a mean and needn't be a level. Weight in a distant band can pull a mark far out, and the centre too.", "The shares of the highest filled and the lowest empty state are means over any states that are degenerate with them. Those within 0.3 eV can differ, since a flatter band nearby can outweigh that state.", "The rest of the states lies in shells that aren't named, such as most elements' outer s, or in no orbital, as between the atoms. Most metals' empty p shells aren't projected on, so their neighbours' counts and shares take in part of that weight.", "The d shell of Pr is wide enough to take in part of the neighbours' states, so its weight in the filled states can be too high.", "The remaining notes are on the crystal's structure and ground state.", "Pr is calculated as trivalent, with its 4f electrons held in the core, so their moment and levels are left out. Its PAW file is pslibrary's, regenerated with an added f projector that was set by agreement with VASP.", "Pr's filled 4f level can really lie above the anions' bands, and narrow the gap greatly.", "The gap in r²SCAN is usually too narrow, unless a real 4f level lies inside it."], "values": {"filled_shells": {"Pr 5d": {"electrons_per_atom": 1.1, "centre_eV": -2.96, "lower_mark_eV": -5.4, "upper_mark_eV": -1.0}, "B 2p": {"electrons_per_atom": 1.0, "centre_eV": -4.25, "lower_mark_eV": -5.1, "upper_mark_eV": -2.8}, "O 2p": {"electrons_per_atom": 5.0, "centre_eV": -2.49, "lower_mark_eV": -5.2, "upper_mark_eV": -0.6}}, "shares_within_0.3_eV_of_the_valence_band_top_percent": {"O 2p": 97, "Pr 5d": 2, "the rest": 1}, "shares_within_0.3_eV_of_the_conduction_band_bottom_percent": {"Pr 5d": 83, "O 2p": 9, "B 2p": 4, "the rest": 4}, "shares_of_the_highest_filled_state_percent": {"O 2p": 98, "Pr 5d": 1, "the rest": 1}, "shares_of_the_lowest_empty_state_percent": {"Pr 5d": 84, "O 2p": 7, "B 2p": 3, "the rest": 5}}, "structure": {"cell": {"a": 5.818, "b": 14.176, "c": 9.401, "beta": 113.14}, "sites": [["Li", "4e", 0.081, 0.2149, 0.2901], ["Li", "4e", 0.0769, 0.6661, 0.0044], ["Li", "4e", 0.446, 0.1107, 0.2919], ["Pr", "4e", 0.1535, 0.0025, 0.8403], ["Pr", "4e", 0.4418, 0.6643, 0.8083], ["B", "4e", 0.116, 0.164, 0.0288], ["B", "4e", 0.2362, 0.0141, 0.4864], ["B", "4e", 0.3861, 0.6771, 0.4833], ["O", "4e", -0.0074, 0.6697, 0.6301], ["O", "4e", 0.1737, 0.5658, 0.8956], ["O", "4e", 0.1666, 0.0752, 0.0936], ["O", "4e", 0.177, 0.2426, 0.1214], ["O", "4e", 0.1888, 0.1017, 0.4184], ["O", "4e", 0.2874, 0.6698, 0.324], ["O", "4e", 0.3471, 0.0061, 0.645], ["O", "4e", 0.4078, 0.7377, 0.0561], ["O", "4e", 0.4546, 0.595, 0.5689]], "relaxed_in": "r²SCAN", "starting_structure": "a measured one from the Crystallography Open Database"}, "ground_state": {"method": "r²SCAN", "program": "our DFT code", "energy_above_hull_meV_per_atom": 1, "magnetic_order_without_4f_moments": "none"}, "run_times": {"this_property": ["Our DFT code, r²SCAN single point with density of states (68 atoms, 45 k-points, 280-point k-mesh for the density of states): 5.3 min on 16 vCPUs (AMD EPYC)."]}}